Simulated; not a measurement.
{"property": "hyperfine couplings of a paramagnetic defect, as ESR and ENDOR would see them", "host": "bulk hexagonal BN", "formula": "BN", "defect": "Mg on a site of B", "symbol": "Mg_B", "charge": 1, "spin_S": "1", "method": "Every coupling is calculated by DFT, and not measured, in the plane-wave PAW program VASP 6.6.1 (a patched build), with the tensors as in Szász, Hornos, Marsman and Gali (Phys. Rev. B 88, 075202). Each is under its method's name: the screened hybrid HSE06; DD-PBE0, an unscreened hybrid with a share of 1/ε∞ = 0.262 of exact exchange (with ε∞ from r²SCAN in our DFT code); the meta-GGA r²SCAN; or the GGA PBEsol. With less exact exchange a trapped carrier tends to spread further. The cell has 168 sites, on the measured lattice (Wyckoff, Crystal Structures, volume 1, 1963), with the Γ point alone, a cutoff of 405 eV and the PAW files B, Mg_pv and N. The starting structure and the spin came from an earlier search over sites, shapes and spins, in r²SCAN and HSE06 in our DFT code. HSE06 relaxed it at that spin, aiming at forces under 0.05 eV/Å. Each method was then made self-consistent at that one structure and spin, from HSE06's orbitals. The contact term includes VASP's perturbative term for the core's polarisation at B and N, which VASP finds with a GGA's potential in every method. It leaves out the frozen core's polarisation at Mg. The calculation is scalar-relativistic, with no spin–orbit coupling, and so has no g shift and no orbital term. It has no vibrations either. Nuclear spins, moments and abundances are from EasySpin's table, after Stone (IAEA INDC(NDS)-0658 and 0650).", "lab_check": "For nuclei other than transition-metal guests' own, the method passed its check against 73 measured couplings of 45 centres: HSE06's median error in a coupling's size was 7%, with 65 within 30%. DD-PBE0's was 7%, r²SCAN's 10% and PBEsol's 19%. HSE06's median error in 16 measured quadrupole couplings' sizes was 8%, and 58 of 71 centres had the point group of their source's model. Signs weren't checked, and many of the measured values were read from abstracts or from others' tables. Another 8 measured centres have no finished calculation.", "known_error": "In tests in HSE06 on a few centres, the largest coupling of the atom with the most spin changed by up to 7% in a cell twice as large (5 centres, in SiC, AlN, Si₃N₄ and HfO₂), by up to 3% with a higher cutoff and finer grids (9 centres), and by under 1% when relaxed further (10). In the first two of those tests, weaker couplings changed by up to 11% and 6%. All of those were at the Γ point. For five more centres in smaller cells of InGaZnO₄, In₂O₃ and ZnO, three of them at a mean-value point, the higher cutoff and finer grids changed none by over 4%. In narrower gaps the spin reaches further, and the errors are larger: for Se⁺ in Si, in PBEsol, 512 sites on a mesh changed the nearest Si's coupling by about 20%, and a weaker one by over a factor of two. Each PAW file was tested on a few small radicals or free ions, against all-electron X2C in PySCF in the same functional, with the coupling's operator by our own code. Each isotope below has VASP's error in a for the worst test with s-like spin, and for the worst with pure p or d spin, whose a comes from polarisation alone, where there was such a test. Those errors are percentages of the all-electron HSE06 value, and a positive one lies on the side away from zero. With p or d spin, much of r²SCAN's and PBEsol's difference from HSE06 in a is this error in the core's treatment, so b and the atoms' spins compare the functionals more fairly. The field gradients weren't tested in that way. Quadrupole couplings of B, Zn, Ga, Ge and In may be somewhat off. Searching 61 defects again, with three times the random moves, found a lower state at 7 of their 183 stable charges (4%).", "definitions": "Couplings are for H = S·A·I, with the state's whole spin S, and include the sign of the isotope's magnetic moment. The isotropic part a is the contact term. The axial part b is half of the dipolar principal value of largest size, so an axial tensor has a + 2b along its axis and a − b across it. At g = 2, 28.0 MHz splits a line by 1 mT. Vzz is the electric field gradient's principal value of largest size, and η is |Vxx − Vyy|/|Vzz|. In the methods other than HSE06, b and Vzz are from the principal values whose axes lie nearest to HSE06's. An atom's spin is the net spin, in electrons, of all the space that is nearer to it than to any other atom, so a vacancy's is shared among its neighbours. The parts by angular momentum are those within its PAW sphere, which misses much of a diffuse orbital and can take in some of a neighbour's. Places are in Å from the defect's middle. They and the axes are in the Cartesian frame of the primitive cell below. A small v is a vacancy.", "structure_in_HSE06": {"in_words": "One Mg lies between the sites, with 4 N at 1.99 to 2.11 Å. A 3-fold site of B is empty, 1.31 Å from the Mg.", "atoms_as_element_x_y_z_spin": ["Mg 0.00 -0.01 -0.65 0.00", "N 1.36 0.78 0.57 0.54", "N -1.36 0.78 0.57 0.54", "N 0.00 -1.58 0.56 0.54"]}, "spin_on_all_atoms_by_element": {"HSE06": {"B": 0.05, "Mg": 0.0, "N": 1.95}, "DD-PBE0": {"B": 0.05, "Mg": 0.0, "N": 1.95}, "r²SCAN": {"B": 0.03, "Mg": 0.0, "N": 1.97}, "PBEsol": {"B": 0.09, "Mg": 0.01, "N": 1.9}}, "isotopes": {"²⁵Mg": {"I": "5/2", "γ/2π_MHz/T": -2.608, "Q_barn": 0.199, "natural_abundance_percent": 10.0, "tests_on_radicals": {"with s-like spin": {"all_electron_a_in_HSE06_MHz": -177, "VASP's_error_percent": {"HSE06": 0, "r²SCAN": -6, "PBEsol": 0}}, "VASP's_error_in_b_in_HSE06_percent": 1}}, "¹⁴N": {"I": "1", "γ/2π_MHz/T": 3.078, "Q_barn": 0.02044, "natural_abundance_percent": 99.632, "tests_on_radicals": {"with s-like spin": {"all_electron_a_in_HSE06_MHz": 127, "VASP's_error_percent": {"HSE06": 2, "r²SCAN": 13, "PBEsol": 5}}, "with pure p spin": {"all_electron_a_in_HSE06_MHz": 26.2, "VASP's_error_percent": {"HSE06": 6, "r²SCAN": 67, "PBEsol": 22}}, "VASP's_error_in_b_in_HSE06_percent": 3}}, "¹¹B": {"I": "3/2", "γ/2π_MHz/T": 13.663, "Q_barn": 0.04059, "natural_abundance_percent": 80.1, "tests_on_radicals": {"with s-like spin": {"all_electron_a_in_HSE06_MHz": 375, "VASP's_error_percent": {"HSE06": 1, "r²SCAN": 2, "PBEsol": 4}}, "with pure p spin": {"all_electron_a_in_HSE06_MHz": -22.0, "VASP's_error_percent": {"HSE06": 99, "r²SCAN": -81, "PBEsol": 5}}, "VASP's_error_in_b_in_HSE06_percent": 2}}}, "about_the_shells": "No symmetry was imposed on the runs. The approximate point group has those of the crystal's operations that keep the nearby atoms within 0.07 Å (0.2 Å in a flexible network, if its bonds match), and the main spins and their couplings within 15%, in HSE06 or on a mesh if one was run. Spins and tensors are averaged over it, since the supercell and its k-point often have less symmetry than the defect. Where they split like nuclei by more than that, the group found is too low. A shell is the nuclei of one element that lie about as far from the defect's middle and whose principal values match within about 5% of the largest, by symmetry or by chance. Its values are their mean, and its place, neighbours and axis are those of one of them. Only the defect's own atoms, those with the most spin and the most strongly coupled are given, and none that lies nearly as close to the defect's image in the next cell. The values are for one frozen structure, whose spin can be gathered on fewer atoms than ESR finds. A real centre that hops or tunnels between like distortions shows their average, and one on another of the host's sites may differ.", "approximate_point_group": "C3v", "shells": [{"nucleus": "²⁵Mg", "count": 1, "role": "the defect's own", "place_Å": "0.00 -0.01 -0.65", "from_the_nearest_atom_with_the_most_spin_Å": 1.99, "neighbours": "4 N at 1.99 to 2.11 Å", "spin_on_each_atom": {"HSE06": -0.003, "DD-PBE0": -0.003, "r²SCAN": -0.002, "PBEsol": 0.005}, "spin_in_its_sphere_in_HSE06": {"s": -0.006, "p": -0.001, "d": 0.006}, "isotropic_a_MHz": {"HSE06": 7.75, "DD-PBE0": 7.9, "r²SCAN": 6.32, "PBEsol": 5.2}, "axial_b_MHz": {"HSE06": 0.15, "DD-PBE0": 0.16, "r²SCAN": 0.13, "PBEsol": 0.09}, "principal_values_in_HSE06_MHz": [8.07, 7.6, 7.6], "axis_of_b_in_HSE06": "0.00 0.00 1.00", "quadrupole_coupling_eQVzz/h_MHz": {"HSE06": -12.1, "DD-PBE0": -12.0, "r²SCAN": -11.5, "PBEsol": -10.4}, "η_in_HSE06": 0.0}, {"nucleus": "¹⁴N", "count": 3, "role": "the one with the most spin in HSE06", "place_Å": "0.00 -1.58 0.56", "neighbours": "2 B at 1.43 Å and 1 Mg at 1.99 Å", "spin_on_each_atom": {"HSE06": 0.544, "DD-PBE0": 0.547, "r²SCAN": 0.528, "PBEsol": 0.481}, "spin_in_its_sphere_in_HSE06": {"s": 0.024, "p": 0.388}, "isotropic_a_MHz": {"HSE06": 23.9, "DD-PBE0": 24.2, "r²SCAN": 29.0, "PBEsol": 17.5}, "core's_part_of_a_in_HSE06_MHz": -14.0, "axial_b_MHz": {"HSE06": 14.1, "DD-PBE0": 14.2, "r²SCAN": 13.8, "PBEsol": 12.1}, "principal_values_in_HSE06_MHz": [52.2, 10.1, 9.58], "axis_of_b_in_HSE06": "0.00 0.92 0.40", "quadrupole_coupling_eQVzz/h_MHz": {"HSE06": 2.92, "DD-PBE0": 2.95, "r²SCAN": 2.77, "PBEsol": 2.42}, "η_in_HSE06": 0.48}, {"nucleus": "¹¹B", "count": 6, "place_Å": "-1.28 -2.20 0.73", "from_the_nearest_atom_with_the_most_spin_Å": 1.43, "neighbours": "3 N at 1.43 to 1.45 Å", "spin_on_each_atom": {"HSE06": 0.006, "DD-PBE0": 0.006, "r²SCAN": 0.003, "PBEsol": 0.01}, "spin_in_its_sphere_in_HSE06": {"s": -0.002}, "isotropic_a_MHz": {"HSE06": -5.63, "DD-PBE0": -5.65, "r²SCAN": -7.25, "PBEsol": -3.92}, "core's_part_of_a_in_HSE06_MHz": 0.03, "axial_b_MHz": {"HSE06": 2.21, "DD-PBE0": 2.23, "r²SCAN": 2.15, "PBEsol": 1.98}, "principal_values_in_HSE06_MHz": [-8.75, -6.93, -1.2], "axis_of_b_in_HSE06": "0.84 0.47 -0.26", "quadrupole_coupling_eQVzz/h_MHz": {"HSE06": 3.71, "DD-PBE0": 3.73, "r²SCAN": 3.73, "PBEsol": 3.43}, "η_in_HSE06": 0.11}, {"nucleus": "¹⁴N", "count": 6, "place_Å": "-1.27 -3.64 0.72", "from_the_nearest_atom_with_the_most_spin_Å": 2.42, "neighbours": "3 B at 1.44 to 1.45 Å", "spin_on_each_atom": {"HSE06": 0.037, "DD-PBE0": 0.036, "r²SCAN": 0.042, "PBEsol": 0.044}, "spin_in_its_sphere_in_HSE06": {"s": 0.003, "p": 0.029}, "isotropic_a_MHz": {"HSE06": 3.44, "DD-PBE0": 3.47, "r²SCAN": 3.93, "PBEsol": 2.95}, "core's_part_of_a_in_HSE06_MHz": -1.05, "axial_b_MHz": {"HSE06": 1.14, "DD-PBE0": 1.13, "r²SCAN": 1.27, "PBEsol": 1.25}, "principal_values_in_HSE06_MHz": [5.72, 2.37, 2.24], "axis_of_b_in_HSE06": "0.25 0.83 -0.50", "quadrupole_coupling_eQVzz/h_MHz": {"HSE06": 0.2, "DD-PBE0": 0.2, "r²SCAN": 0.22, "PBEsol": 0.29}, "η_in_HSE06": 0.78}, {"nucleus": "¹¹B", "count": 6, "place_Å": "-2.52 -4.36 0.69", "from_the_nearest_atom_with_the_most_spin_Å": 3.75, "neighbours": "3 N at 1.44 Å", "spin_on_each_atom": {"HSE06": 0.003, "DD-PBE0": 0.003, "r²SCAN": 0.004, "PBEsol": 0.004}, "spin_in_its_sphere_in_HSE06": {"s": 0.001, "p": 0.002}, "isotropic_a_MHz": {"HSE06": 1.42, "DD-PBE0": 1.43, "r²SCAN": 1.42, "PBEsol": 1.39}, "core's_part_of_a_in_HSE06_MHz": -0.14, "axial_b_MHz": {"HSE06": 0.48, "DD-PBE0": 0.48, "r²SCAN": 0.52, "PBEsol": 0.51}, "principal_values_in_HSE06_MHz": [2.38, 1.05, 0.83], "axis_of_b_in_HSE06": "0.80 0.58 0.16", "quadrupole_coupling_eQVzz/h_MHz": {"HSE06": 3.73, "DD-PBE0": 3.75, "r²SCAN": 3.75, "PBEsol": 3.45}, "η_in_HSE06": 0.04}, {"nucleus": "¹¹B", "count": 3, "place_Å": "0.00 -4.36 0.71", "from_the_nearest_atom_with_the_most_spin_Å": 2.78, "neighbours": "3 N at 1.44 to 1.45 Å", "spin_on_each_atom": {"HSE06": 0.001, "DD-PBE0": 0.001, "r²SCAN": 0.0, "PBEsol": 0.002}, "isotropic_a_MHz": {"HSE06": -1.09, "DD-PBE0": -1.07, "r²SCAN": -1.49, "PBEsol": -1.11}, "core's_part_of_a_in_HSE06_MHz": -0.01, "axial_b_MHz": {"HSE06": 0.4, "DD-PBE0": 0.4, "r²SCAN": 0.39, "PBEsol": 0.35}, "principal_values_in_HSE06_MHz": [-1.61, -1.36, -0.29], "axis_of_b_in_HSE06": "0.00 0.99 -0.14", "quadrupole_coupling_eQVzz/h_MHz": {"HSE06": 3.72, "DD-PBE0": 3.74, "r²SCAN": 3.75, "PBEsol": 3.45}, "η_in_HSE06": 0.04}, {"nucleus": "¹¹B", "count": 3, "place_Å": "3.77 -2.18 0.71", "from_the_nearest_atom_with_the_most_spin_Å": 3.82, "neighbours": "3 N at 1.44 to 1.45 Å", "spin_on_each_atom": {"HSE06": -0.002, "DD-PBE0": -0.002, "r²SCAN": -0.002, "PBEsol": -0.001}, "spin_in_its_sphere_in_HSE06": {"p": -0.001}, "isotropic_a_MHz": {"HSE06": -0.84, "DD-PBE0": -0.85, "r²SCAN": -1.11, "PBEsol": -0.81}, "core's_part_of_a_in_HSE06_MHz": 0.12, "axial_b_MHz": {"HSE06": 0.25, "DD-PBE0": 0.25, "r²SCAN": 0.24, "PBEsol": 0.24}, "principal_values_in_HSE06_MHz": [-1.28, -0.91, -0.34], "axis_of_b_in_HSE06": "0.87 -0.50 0.01", "quadrupole_coupling_eQVzz/h_MHz": {"HSE06": 3.71, "DD-PBE0": 3.73, "r²SCAN": 3.74, "PBEsol": 3.44}, "η_in_HSE06": 0.04}, {"nucleus": "¹¹B", "count": 3, "place_Å": "0.00 -1.43 3.99", "from_the_nearest_atom_with_the_most_spin_Å": 3.43, "neighbours": "3 N at 1.44 to 1.45 Å", "spin_on_each_atom": {"HSE06": 0.0, "DD-PBE0": 0.0, "r²SCAN": 0.0, "PBEsol": 0.0}, "isotropic_a_MHz": {"HSE06": 0.02, "DD-PBE0": 0.02, "r²SCAN": 0.01, "PBEsol": 0.0}, "core's_part_of_a_in_HSE06_MHz": 0.0, "axial_b_MHz": {"HSE06": 0.31, "DD-PBE0": 0.31, "r²SCAN": 0.3, "PBEsol": 0.28}, "principal_values_in_HSE06_MHz": [0.64, -0.31, -0.28], "axis_of_b_in_HSE06": "0.00 -0.28 0.96", "quadrupole_coupling_eQVzz/h_MHz": {"HSE06": 3.72, "DD-PBE0": 3.74, "r²SCAN": 3.75, "PBEsol": 3.46}, "η_in_HSE06": 0.01}], "zero_field_splitting": {"about": "It's for H = D(Sz² − S(S+1)/3) + E(Sx² − Sy²), and has only the electrons' magnetic dipole interaction, in one spin-polarised determinant. That leaves out spin–orbit coupling, which matters beside heavier atoms, or where two spins share one atom or a diatomic. It isn't corrected for spin contamination, which can change it by tens of per cent. A D or an E under about 150 MHz can be wholly the supercell's, and where E is near D/3, D's sign means little. Unless symmetry makes it zero, a small E beside a large D is rough, and is given only as a bound. It missed its check against 8 measured centres in diamond, SiC and h-BN: HSE06's median error in D's size was 42%, with 6 too large, and PBEsol's was 23%.", "D_MHz": {"HSE06": 2031, "DD-PBE0": 2036, "r²SCAN": 1979, "PBEsol": 2005}, "size_of_E_MHz": {"HSE06": 0, "DD-PBE0": 0, "r²SCAN": 0, "PBEsol": 0}, "axis_in_HSE06": "0.00 0.00 1.00"}, "agreement_between_methods": {"about": "Each is against HSE06. The overlap is 1 − Σ|s − s′|/Σ(|s| + |s′|) over all atoms, and is 1 where their spins are the same. The counts and the mean are over the shells above that have a principal value of 5 MHz or more in HSE06, and the mean is of the changes' sizes, in the principal value whose axis lies nearest to that of HSE06's largest. DD-PBE0 has nearly HSE06's share of exact exchange in this host, so their agreement is little test.", "DD-PBE0": {"overlap_of_the_atoms'_spins": 1.0, "shells_with_the_same_sign_of_a": "4 of 4", "same_strongest_shell": true, "mean_change_in_the_largest_principal_value_percent": 1}, "r²SCAN": {"overlap_of_the_atoms'_spins": 0.96, "shells_with_the_same_sign_of_a": "4 of 4", "same_strongest_shell": true, "mean_change_in_the_largest_principal_value_percent": 15}, "PBEsol": {"overlap_of_the_atoms'_spins": 0.91, "shells_with_the_same_sign_of_a": "4 of 4", "same_strongest_shell": true, "mean_change_in_the_largest_principal_value_percent": 20}}, "host_crystal": {"space_group": "P6_3/mmc", "primitive_cell_Å": ["2.5040 0.0000 0.0000", "-1.2520 2.1685 0.0000", "0.0000 0.0000 6.6610"], "supercell_matrix": [[-2, 3, -1], [-2, 3, 1], [5, 3, -1]], "nearest_image_Å": 12.8}, "run_times": ["a rough start in PBEsol or PBEsol+U, an HSE06 relaxation, and the couplings in HSE06 and then in the three other methods, in VASP (168 atoms): 1,690 s on 16 vCPUs (Intel Xeon)."]}